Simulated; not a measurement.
{"formula": "CuCdCl4", "space_group": "C2/c", "property": "refractive index and optical absorption", "method": {"name": "r²SCAN+rVV10 by independent particles, moved to HSE06's gap, without excitons, local fields, phonons or spin–orbit coupling", "program": "dft", "known_error": "We have no test on magnets, and in our tests on 54 other crystals with direct gaps over 1.2 eV, it missed the refractive index measured below the gap by 3% on average."}, "notes": ["The onsets share the error of HSE06's gap. In our tests on 44 magnetic insulators of 3d metals, HSE06 missed the measured gap, mostly an edge of absorption, by 0.7 eV on average, and was usually too wide.", "The remaining notes are on the crystal's structure and ground state.", "Without a U, the gap in r²SCAN+rVV10 of a compound with moments on an open d shell can be several times too narrow.", "r²SCAN+rVV10 can choose the wrong magnetic order, or give one to a crystal that really has none."], "caution": "Some of these results are doubtful; see the notes after them.", "structure": {"cell": {"a": 15.28, "b": 3.796, "c": 12.59, "beta": 131.65}, "sites": [["Cu", "4a", 0, 0, 0], ["Cd", "4e", 0, 0.4842, 0.25], ["Cl", "8f", 0.1204, 0.0242, 0.947], ["Cl", "8f", 0.1213, 0.3954, 0.1787]], "relaxed_in": "r²SCAN+rVV10", "starting_structure": "a calculated one from the Alexandria database"}, "values": {"refractive_index_at_long_wavelengths": 1.89, "electronic_permittivity": 3.59, "refractive_index_at_589_nm": 1.95, "refractive_index_at_589_nm_by_polarisation": {"at 61° from a": 1.91, "along b": 1.92, "at 20° from c": 2.03}, "birefringence_at_long_wavelengths": 0.098, "birefringence_at_589_nm": 0.115, "abbe_number": 16, "onset_of_direct_absorption_at_1_per_μm_eV": 3.01, "onset_above_band_gap_eV": 0.03, "onset_of_direct_absorption_at_10_per_μm_eV": 3.95, "direct_absorption_at_589_nm_per_μm": 0, "efficiency_of_an_ideal_solar_cell_0.5_μm_thick_by_direct_absorption_percent": 4.0}, "ground_state": {"method": "r²SCAN+rVV10", "program": "dft", "energy_above_hull_meV_per_atom": 26, "magnetic_order": "antiferromagnetic"}, "notes_on_the_results": {"notes": ["Every transition is moved up by 1.78 eV, which makes the least direct gap 3.00 eV, as in HSE06. The band gap in HSE06 is 2.97 eV, and without phonons nothing is absorbed between the two.", "The transition across r²SCAN+rVV10's least direct gap is forbidden or nearly so: its Kane energy 2|p|²/m is under 0.01 eV. No transition at that point up to 3.0 eV higher has a mean Kane energy of 1 eV.", "The polarisations' onsets lie close together: their spread, from where one reaches 1 per μm to where all do, is 0.03 eV.", "Up to 10 eV, the mean ε₂, smoothed by 0.1 eV, has peaks of 0.76 at 3.2 eV, 1.7 at 4.3 eV and 1.9 at 5.6 eV.", "Sunlight (AM1.5G) offers 2.0 mA/cm² above the band gap of 2.97 eV, of which a film 500 nm thick on a mirror, with no reflection at its front, absorbs 1.6. With only the radiative loss of a perfect absorber with that gap, a film's efficiency would be 4.0%. That is as uncertain as the absorption near the edge.", "The shift exceeds the gap that it corrects, so the strength of the absorption near the edge is uncertain. Where that absorption is strong, the index is uncertain too, even at long wavelengths. In a magnet one shift for all transitions is crude, and those within an ion's own shell, which colour many such crystals, are missing. Local fields would lower the index and the absorption most for light polarised perpendicular to its layers. In our tests on four layered semiconductors, that index less the one within the layers was 0.2 to 0.6 too high, so a large birefringence may be half the real one, and a small one many times too small or of the wrong sign."]}, "run_times": {"this_property": ["HSE06 single point with band energies (24 atoms, 18 k-points, bands at 10 k-points, spin-polarised): 2.3 min on 16 vCPUs (Intel Xeon).", "r²SCAN+rVV10 single point with independent-particle optics (24 atoms, 72 k-points, 236 bands, k·p interpolation between the k-points, spin-polarised): 64 s on 16 vCPUs (AMD EPYC).", "r²SCAN+rVV10 single point with independent-particle optics (24 atoms, 72 k-points, 1 k-point for the optics, 35 empty bands, spin-polarised): 76 s on 16 vCPUs (Intel Xeon).", "Together these used 74 vCPU-minutes."]}}